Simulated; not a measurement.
{"formula": "RbMgCd3Sb3", "space_group": "Pmm2", "property": "refractive index and optical absorption", "method": {"name": "r²SCAN+rVV10 by independent particles, moved to HSE06's gap, without excitons, local fields, phonons or spin–orbit coupling", "program": "dft", "known_error": "In our tests on 54 crystals with direct gaps over 1.2 eV, it missed the refractive index measured below the gap by 3% on average, while Abbe numbers were about a quarter too high, and absorption near the edge was often only half the measured."}, "notes": ["If p, d or f levels of Sb form a band edge, spin–orbit coupling mixes them, which can brighten a weak or forbidden transition, though not one that parity forbids, and can shrink the spread between polarisations.", "The remaining notes are on the crystal's structure and ground state.", "The ground state's two gaps alone don't show whether spin–orbit coupling has inverted the bands.", "With spin–orbit coupling a gap in r²SCAN+rVV10 is usually too narrow, unless the bands are inverted, so it needn't be nearer the real one than the gap without."], "caution": "Some of these results are doubtful; see the notes after them.", "structure": {"cell": {"a": 4.67, "b": 4.684, "c": 11.249}, "sites": [["Rb", "1a", 0, 0, 0], ["Mg", "1c", 0.5, 0, 0.3329], ["Cd", "1b", 0, 0.5, 0.3318], ["Cd", "1b", 0, 0.5, 0.6656], ["Cd", "1c", 0.5, 0, 0.6641], ["Sb", "1a", 0, 0, 0.4951], ["Sb", "1d", 0.5, 0.5, 0.1881], ["Sb", "1d", 0.5, 0.5, 0.8125]], "relaxed_in": "r²SCAN+rVV10", "starting_structure": "a calculated one from the Open Quantum Materials Database"}, "values": {"refractive_index_at_long_wavelengths": 3.48, "electronic_permittivity": 12.1, "refractive_index_at_589_nm": 4.52, "refractive_index_at_589_nm_by_polarisation": {"along a": 4.61, "along b": 4.42, "along c": 4.54}, "birefringence_at_long_wavelengths": 0.133, "birefringence_at_589_nm": 0.192, "abbe_number": null, "onset_of_direct_absorption_at_1_per_μm_eV": 1.37, "onset_above_band_gap_eV": 0.88, "onset_of_direct_absorption_at_10_per_μm_eV": 1.86, "direct_absorption_at_589_nm_per_μm": 20, "efficiency_of_an_ideal_solar_cell_0.5_μm_thick_by_direct_absorption_percent": 8.6}, "ground_state": {"method": "r²SCAN+rVV10", "program": "dft", "energy_above_hull_meV_per_atom": 5, "magnetic_order": "none"}, "notes_on_the_results": {"notes": ["Every transition is moved up by 0.23 eV, which makes the least direct gap 0.49 eV, as in HSE06. That is also its band gap.", "The transition across r²SCAN+rVV10's least direct gap, at Γ, is weak: its Kane energy 2|p|²/m is 0.15 eV, as a mean over polarisations (0.00 along a, 0.00 along b and 0.45 along c). The first transition at that point whose mean Kane energy is 1 eV or more lies 0.85 eV higher.", "Direct absorption that is under 1 per μm, but can still matter in a thick piece, begins at the least direct gap of 0.49 eV.", "Some polarisation reaches 1 per μm at 1.33 eV, and at 1.46 eV all of them do, a spread of 0.13 eV. By axis, it is first reached at 1.46 eV along a, 1.37 eV along b and 1.33 eV along c.", "Up to 7 eV, the mean ε₂, smoothed by 0.1 eV, has peaks of 20 at 3.1 eV and 21 at 4.0 eV.", "Light of 589 nm lies above the direct gap, so the index there is the real part of a complex one, which we haven't tested and which can change fast with the wavelength. The mean index rises by 0.0748 from 656 to 486 nm, for an Abbe number of 47.1, which doesn't count, since the crystal absorbs at or near those wavelengths.", "Sunlight (AM1.5G) offers 66.8 mA/cm² above the band gap of 0.49 eV, of which a film 500 nm thick on a mirror, with no reflection at its front, absorbs 41.8. With only the radiative loss of a perfect absorber with that gap, a film's efficiency would be 8.6%.", "Spin–orbit coupling, which is left out, narrows the least direct gap by 0.19 eV, and may move the onsets by as much. A solar cell's efficiency could be far from this one.", "Spin–orbit coupling may invert these bands, which would make this spectrum's edge false.", "The onsets share the error of HSE06's gap. In our tests on 27 semiconductors to which it gave under 1 eV, HSE06 missed the measured gap by 0.2 eV on average.", "The remaining notes are on the crystal's structure and ground state.", "In r²SCAN+rVV10, a gap as narrow as this crystal's is often half the real one, or less."]}, "run_times": {"this_property": ["HSE06 single point with band energies, 2 runs (8 atoms, 64 k-points): 28 s (bands at 1 k-point) and 32 s (bands at 4 k-points) on 16 vCPUs (Intel Xeon).", "r²SCAN+rVV10 single point with independent-particle optics (8 atoms, 128 k-points, 106 bands, k·p interpolation between the k-points): 43 s on 4 vCPUs (AMD EPYC).", "r²SCAN+rVV10 single point with independent-particle optics (8 atoms, 128 k-points, 1 k-point for the optics, 12 empty bands): 22 s on 4 vCPUs (AMD EPYC).", "Together these used 20 vCPU-minutes."]}}